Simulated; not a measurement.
{"step": "CoH(PF3)3* → CoH(PF3)2* + PF3*", "face": "CoAl(110)", "about": "Part of a network of reactions for the thermal atomic layer deposition of CoAl on itself. The slab was cut from the crystal at rev-vdW-DF2's lattice (a = 2.839 Å), and is 6.2 Å thick, with its lowest 50% of atoms held and Al and Co outermost. It's the face that NiAl and RhAl have lowest in rev-vdW-DF2, and its surface energy is 5% above that of CoAl's own lowest, (210), at the middle of the film's range of chemical potentials. In rev-vdW-DF2's tests of this slab with Cl, CO and an adatom, a finer k-mesh than the energies' moved an energy of adsorption by up to 0.02 eV (0.8%), a wider cell (where the site was the same) by 0.006 eV (0.3%), and more held layers by 0.04 eV (1.9%), where the percentages are of those energies' mean size. The clean slab has no moment in rev-vdW-DF2, but r²SCAN+rVV10 has a magnetic state that is 41 meV an atom lower, which isn't used.", "method": "Plane-wave PAW DFT in our DFT code. rev-vdW-DF2 made the structures and vibrations, from starts that learned potentials proposed, and r²SCAN+rVV10, optB88-vdW and RPBE are single points on those structures. optB88-vdW is close kin to rev-vdW-DF2, so their agreement shows little, and RPBE has no dispersion, so it binds large fragments too weakly. A star marks what is adsorbed. Each fragment is alone in its cell on a clean face, where a film that grows is crowded and rough. Energies are electronic, with no zero-point energy unless they say so. The slab is Al56Co56, with its lowest 56 atoms held, in a cell of 1.60 nm² by 25 Å, with a dipole correction. Its k-mesh is 2×2 shifted for structures and 2×2 shifted for energies, which are extrapolated from a Gaussian smearing of 0.2 eV. Each energy had a search for lower electronic states. rev-vdW-DF2's also tested for a magnet, and the other methods have spin only where it found one. Wavenumbers are with the slab held still, so by the reduced mass the stretch of a bond to one of its atoms is too low, by up to about half where that atom is much the lighter. Reactants and products are each at their lowest found, and apart, from runs that aren't among those timed here. Atoms count as bonded within 1.22 times the sum of their covalent radii plus 0.1 Å, and hollows of different stacking aren't told apart.", "search": "The learned potential PET-MAD began 18 scans and 40 guesses with the bonds half made, and refined the lowest, which it also tried at 24 other places. Another learned potential climbed from 32 copies of the lowest tops. DFT tried 3 of the lowest paths, and a lower one may exist. Moves between sites and conformers are taken to be faster than the step. One calculator jumped between all these structures, which is the likely cause of any warning on its trajectory's energy.", "known_errors": ["Against 15 barriers of small molecules on Ru, Rh, Ir and NiAl, derived from measurements (three are those of functionals that match molecular beams, one of them RPBE), the mean absolute error was 0.41 eV (46% of the mean size) in rev-vdW-DF2, 0.50 (55%) in r²SCAN+rVV10, 0.35 (39%) in optB88-vdW and 0.16 (18%) in RPBE. On average rev-vdW-DF2 put the 7 from the gas 0.56 eV (77%) too low, the 5 splittings on the surface 0.29 eV (31%) too low and the 3 recombinations 0.28 eV (22%) too high. In rev-vdW-DF2, 29 differences between them of over 0.2 eV (0.87 on average) were 58% off, and 86% had the right sign. So rev-vdW-DF2 missed our pass mark (0.2 eV and 25%, with differences under 50% off and 85% right in sign). RPBE met it. Trends between faces are barely tested. No measured case had a halogen, a precursor or a large ligand, or was on Mo or a silicide.", "In all 26 whole reactions that were checked against tabulated enthalpies (of metal halides, carbonyls and RuO₄), all four methods put the way from the gaseous precursor to the film too far uphill, by a mean 1.6 to 1.9 eV a molecule (47% to 57% of the mean size). Their spread doesn't show this error, and how it's shared among the steps is unknown.", "A random 162 steps were searched again on PET-MAD alone, about three times as hard and from another seed. In rev-vdW-DF2 its top was over 0.1 eV lower (about 14% of a typical barrier) in 24, and that much higher in 11. Only 10 of the lower ones were converged saddles that lead to the products, and those were at most 0.5 eV lower.", "As a test of the program alone, VASP made r²SCAN+rVV10 single points on the same structures for 1099 steps of smaller fragments without spin. Its barriers differed from our DFT code's by a mean 0.004 eV (0.6% of their mean size), and by at most 0.03."], "outcome": "The top is a saddle that was converged on DFT's forces, with a negative curvature along its mode. DFT relaxations from its two sides gave the structures before and after it. Those could stop at 0.05 eV/Å, so either may be a shelf and no true minimum.", "rates": {"about": "By transition-state theory, at kT/h over the highest in free energy of the top and the two sides, with no tunnelling, diffusion or count of equivalent paths. Where two fragments meet, a constant is per site, and is to be multiplied by both coverages. The adsorbate's atoms vibrate harmonically on a rigid slab, with imaginary modes and those under 50 cm⁻¹ raised to that, which understates the entropy of what is loosely bound.", "°C": [200, 300, 400]}, "in_rev-vdW-DF2": {"apart": {"CoH(PF3)2*": "Co to 2 Al and 2 Co; H to 1 Co", "PF3*": "P to 1 Co"}, "along_the_path": {"before": {"eV_against_the_top_on_the_structures_mesh": -0.66, "parting_Co1–P3_Å": 2.2, "bonded": "Co to 2 Al and 2 Co; P to 1 Co; F to 1 Co; H to 1 Co"}, "top": {"eV_against_the_top_on_the_structures_mesh": 0.0, "parting_Co1–P3_Å": 3.15, "bonded": "Co to 2 Al and 2 Co; P to 2 Al and 2 Co; H to 1 Co"}, "after": {"eV_against_the_top_on_the_structures_mesh": -0.91, "parting_Co1–P3_Å": 4.5, "bonded": "Co to 2 Al and 2 Co; P to 1 Co; H to 1 Co"}}, "at_the_top": {"bonds_to_the_slab_Å": {"Co1–Co(s)": [2.35, 2.6], "Co1–Al(s)": [2.69, 2.71], "P3–Co(s)": [2.2, 2.33], "P3–Al(s)": [2.84, 2.86], "H14–Co(s)": [1.61]}, "own_bonds_Å": {"F2–P3": 1.62, "P3–F4": 1.62, "P3–F5": 1.64, "Co1–P7": 2.12, "F6–P7": 1.59, "P7–F8": 1.58, "P7–F9": 1.58, "Co1–P11": 2.11, "F10–P11": 1.58, "P11–F12": 1.59, "P11–F13": 1.58, "Co1–H14": 1.68}, "bader_charge_e": -0.93, "bader_charges_e": {"Co1": -0.06, "F2": -0.81, "P3": 1.91, "F4": -0.8, "F5": -0.79, "F6": -0.81, "P7": 2.33, "F8": -0.78, "F9": -0.8, "F10": -0.8, "P11": 2.31, "F12": -0.81, "F13": -0.79}, "work_function_eV": {"clean": 5.01, "with_it": 5.44}, "d_band_centre_of_the_bonded_atoms_when_clean_eV": -0.72, "moment_of_the_cell_μB": 2.21, "largest_move_of_a_slab_atom_Å": 0.28, "wavenumbers_cm-1": "106i 19 24 35 42 43 56 72 78 82 95 120 124 168 172 178 195 197 217 283 294 302 336 346 350 362 376 428 473 478 484 645 698 723 779 790 799 810 819 850 924 1427", "structure_Å": "Co1 0.00 0.00 1.84; F2 3.13 0.57 2.70; P3 2.59 1.80 1.81; F4 1.50 2.36 2.86; F5 3.71 2.80 2.48; F6 2.14 -2.19 3.04; P7 0.85 -1.30 3.28; F8 1.28 -0.73 4.69; F9 -0.11 -2.45 3.78; F10 -1.40 2.59 3.25; P11 -1.27 1.02 3.18; F12 -2.82 0.68 3.08; F13 -1.14 0.78 4.74; H14 -1.23 -1.06 1.42; Al(s) -0.90 1.79 0.05; Al(s) 1.39 -1.46 0.04; Co(s) -1.02 -0.72 -0.14; Co(s) 1.53 1.07 0.03; Al(s) 1.33 3.54 -0.08; Al(s) 3.80 0.07 -0.08; Co(s) 3.64 2.56 -0.12"}}, "notes": ["CoH(PF3)3* has no energy, as it relaxed to CoH(PF2)(PF3)2* + F*.", "Whatever has over nine atoms other than H is in a wider cell than the rest. Each energy is taken against its own cell's clean slab."], "doubts": ["Some of these results are doubtful; see the notes after them."], "notes_on_the_results": {"doubts": ["The top has a moment, but r²SCAN+rVV10 would make the whole slab a magnet. So that method ran without spin, and its energy includes rev-vdW-DF2's change with spin, of -0.14 eV.", "The top has a moment in RPBE that differs from rev-vdW-DF2's by over 2 μB, so that energy may include the slab's own magnetism."]}, "run_times": ["a search for a fragment's poses with the learned potential PET-MAD (126 atoms): 1,275 s on 16 vCPUs (AMD EPYC).", "a search for a step's saddles with the learned potential PET-MAD (126 atoms): 2,911 s on 16 vCPUs (Intel Xeon).", "rev-vdW-DF2 search for a saddle and its ends in our DFT code, with the learned potential PET-MAD choosing the steps, 2 runs (126 atoms): 2,030 to 8,911 s each on 16 vCPUs (AMD EPYC, Intel Xeon).", "rev-vdW-DF2 relaxation of a slab in our DFT code (112 atoms): 90 s on 16 vCPUs (AMD EPYC).", "rev-vdW-DF2 single point on a slab in our DFT code, with a search for lower electronic states, 4 runs (112 to 126 atoms): 38 to 1,176 s each on 16 vCPUs (AMD EPYC, Intel Xeon).", "r²SCAN+rVV10 single point on a slab in our DFT code, with a search for lower electronic states, 2 runs (112 to 126 atoms): 229 to 262 s each on 16 vCPUs (AMD EPYC, Intel Xeon).", "optB88-vdW single point on a slab in our DFT code, with a search for lower electronic states, 2 runs (112 to 126 atoms): 59 to 4,940 s each on 16 vCPUs (AMD EPYC, Intel Xeon).", "RPBE single point on a slab in our DFT code, with a search for lower electronic states, 2 runs (112 to 126 atoms): 37 to 2,334 s each on 16 vCPUs (AMD EPYC, Intel Xeon).", "searches for saddles and their ends with a learned potential, and not DFT (126 atoms): 30 s on one shared H100.", "rev-vdW-DF2 force constants of an adsorbate by finite differences in our DFT code, 3 runs (126 atoms): 1,323 to 2,585 s each on 16 vCPUs (AMD EPYC)."]}